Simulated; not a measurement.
{"film": "amorphous In–Ga–Zn oxide (In:Ga:Zn = 1:2:1)", "defect": "an oxygen vacancy", "method": "Plane-wave PAW DFT in VASP 6.6.1, with the potentials In_d, Ga_d_GW, Zn, O and H, at 450 eV, in a periodic amorphous cell of about 72 metal atoms, made self-consistent at the one k-point (¼, ¼, ¼). Each run begins with a rough one in PBEsol, which in a charged cell gives a BRMIX warning, as it starts from neutral atoms. Every run is a single point at a structure that r²SCAN relaxed in our DFT code, in a cell that a learned potential had quenched. A defect's structure is a minimum from a search about one site. It needn't be the lowest there, nor its charge the stable one. The cell has one defect for about 100 O, and a uniform background cancels any charge. Its O are matched to the perfect film's by the least movement, which also names any vacant site, and a distance from the defect is from the nearest of that site and its H. r²SCAN and LAK are meta-GGAs, and HSE06 is a screened hybrid. A shift is a core electron's binding energy, as XPS sees it, less its element's mean in the perfect cell. An initial-state shift has no hole, and is that of the depth of r²SCAN's 1s level, for the metals too. A shift with the hole comes from the cost in total energy of taking an electron from one atom's O 1s, In 3d, Ga 2p or Zn 2p shell and out of the cell, while the valence electrons relax, without spin, and the atoms and the other core electrons are held. That cost less the 1s level's depth is set against its mean over eight O, or two atoms of that metal, drawn at random from the perfect cell, and the difference is added to the initial-state shift. A defect's cell is aligned with the perfect one on the levels of the half of the atoms that lie furthest from the defect. The atoms described are any hydroxyl's O, the nearest metal to any H on metal and, where electrons are trapped, the nearby metal or pair of metals whose spheres gain most s electrons in r²SCAN. Beside an H, those must also match the metals that hold the electrons in our DFT code. If that leaves no O or no metal, the most changed one is added, which is that within 4 Å whose 1s level the defect moves most, up or down. In, Ga and Zn count as bonded to O within 2.65, 2.35 and 2.5 Å, and to H within 2.45, 2.2 and 2.25, and H to O within 1.3.", "film's_making": "The film is modelled by 8 cubic, periodic and stoichiometric cells of 171 atoms, with no surface and no hydrogen of their own. A learned potential cooled each from a melt, at 10 K/ps from 1,900 to 700 K, at no pressure. r²SCAN relaxed the cells to zero pressure, though a cube keeps a shear stress of about 1 GPa, and aged them: it put a vacancy (neutral, and +2) or a proton at each O, or a hydride beside each metal atom, relaxed, undid that and relaxed again, and kept any form that was over 0.04 eV lower with no O–O or metal–metal bond. A wider search can still find lower ones. A sputtered or ALD film isn't made so, and its structure may differ.", "known_errors": "An initial-state shift can have the wrong sign beside a defect: in our first 450 or so defects, r²SCAN's hole added 0.4 to 1.0 eV at a hydroxyl, and took 0.3 to 1.0 eV from a metal with trapped electrons, 0.2 ± 0.1 from a hydride's metal and 0.1 ± 0.2 from an O beside a vacancy. Beside a charged defect that was alone, with no free carriers, the shifts would be roughly 0.2 eV higher for each positive charge and lower for each negative one, which can be 100% of them, and that isn't added. The few drawn atoms leave the zero of the shifts with a hole unsure by about 0.04 eV, or 8% of a shift of 0.5 eV. In five defects' cells, a cutoff of 600 eV or four k-points moved r²SCAN's shifts by at most 0.01 eV, or 2% of their mean size. Between gases, such shifts were within about 5% of those of PySCF with all electrons, though each metal had only two or three gases. No larger cell was tried, and no second code has repeated a film.", "lab_check": "Against hydroxyls' measured O 1s shifts in eight crystalline hydroxides and oxyhydroxides, r²SCAN's were 14% (0.16 eV) off on average, mostly too small, which passes our bar of 25%. LAK's and HSE06's were 12% off. In amorphous InGaZnO₄, ZnGa₂O₄ and ZnAl₂O₄, seven separations of O 1s from a metal's line, less the same in that metal's own oxide, were 92% (0.23 eV) off in r²SCAN, which misses that bar, though the sources themselves scatter by 0.1 to 0.3 eV. The shifts of metal–metal bonds in GaSe and InSe had the right sign and were 33% too small, but are too few for a test. No shift at a vacancy or a hydride was checked.", "series": "XPS shifts: oxygen vacancies in amorphous In–Ga–Zn oxide (In:Ga:Zn = 1:2:1)", "cell": {"name": "cell 1, site 132", "atoms_with_no_defect": "In18 Ga36 Zn18 O99", "side_Å": 12.86, "film's_density_g/cm³": 5.66}, "charge": "0", "metals_about_the_vacant_site_in_the_perfect_film": "InGa2Zn", "atoms_within_4_Å_of_the_defect_or_described_below,_by_their_numbers_in_this_cell,_xyz_in_Å": "the vacant site: 0.00 0.00 0.00; Ga 20: 1.46 -0.41 0.60; In 4: 0.10 -0.76 -1.54; Ga 25: -1.79 0.05 1.07; O 72: -1.51 1.52 0.00; O 100: 1.14 0.63 2.10; Zn 63: 0.13 2.29 -0.92; O 142: -0.99 -1.35 2.05; O 90: 0.15 1.29 -2.63; O 127: -0.55 -2.74 -0.95; O 163: 1.86 -2.24 0.66; O 143: -1.84 -0.65 -2.40; O 74: 2.03 2.58 -0.58; O 158: 3.29 0.25 0.56; O 102: 1.74 -1.82 -2.37; O 113: -3.39 -0.65 0.34; O 116: -2.08 1.00 2.65; Zn 56: 0.47 -0.40 3.50; Zn 60: 2.77 1.60 2.02; Ga 46: -3.37 -1.12 -1.48", "atoms": [{"line": "O 1s of atom 72", "is": "the most changed O within 4 Å", "neighbours_(and_how_many_O_each_metal_has)": "Ga at 1.84 Å (4 O), Ga at 1.92 Å (4 O), Zn at 2.03 Å (4 O)", "from_the_defect_Å": 2.14, "in_the_perfect_film": "Ga at 1.87 Å (5 O), Ga at 1.88 Å (5 O), Zn at 2.01 Å (5 O)", "moved_from_there_Å": 0.45, "initial-state_shift_in_r²SCAN_eV": -0.09, "of_which_the_change_from_the_perfect_film_eV": 0.85, "shift_with_the_hole_eV": {"r²SCAN": -0.22, "LAK": -0.25, "HSE06": -0.26}}, {"line": "In 3d of atom 4", "is": "a metal with a share of the trapped electrons", "neighbours": "O at 2.12, 2.12, 2.17 and 2.31 Å; nearest metal Ga at 2.56 Å", "from_the_defect_Å": 1.72, "in_the_perfect_film": "O at 2.06, 2.07, 2.10, 2.12 and 2.23 Å; nearest metal Zn at 2.88 Å", "moved_from_there_Å": 0.39, "s_electrons_gained_in_r²SCAN": 0.1, "initial-state_shift_in_r²SCAN_eV": -0.25, "of_which_the_change_from_the_perfect_film_eV": 0.14, "shift_with_the_hole_eV": {"r²SCAN": -0.73, "LAK": -0.77, "HSE06": -0.79}}, {"line": "Ga 2p of atom 20", "is": "a metal with a share of the trapped electrons", "neighbours": "O at 1.85, 1.87 and 1.95 Å; nearest metal In at 2.56 Å", "from_the_defect_Å": 1.63, "in_the_perfect_film": "O at 1.81, 1.82, 1.84 and 1.91 Å; nearest metal Zn at 2.74 Å", "moved_from_there_Å": 0.35, "s_electrons_gained_in_r²SCAN": 0.09, "initial-state_shift_in_r²SCAN_eV": -0.15, "of_which_the_change_from_the_perfect_film_eV": -0.08, "shift_with_the_hole_eV": {"r²SCAN": -0.71, "LAK": -0.77, "HSE06": -0.78}}], "other_atoms_within_4_Å": {"columns": "the atom (and its neighbours), its distance from the defect in Å, its initial-state shift in r²SCAN, and the change in that from the perfect film, in eV", "rows": ["Ga 25 (4 O, was 5 O) 2.09 0.26 0.35", "O 100 (GaZn2) 2.47 -0.30 0.07", "Zn 63 (4 O, was 5 O) 2.47 0.21 0.35", "O 142 (Ga2Zn, was Ga3Zn) 2.65 -0.01 0.22", "O 90 (InZn3) 2.93 -0.20 -0.09", "O 127 (In2Ga) 2.96 -0.69 -0.11", "O 163 (InGaZn) 2.98 -0.42 -0.37", "O 143 (InGaZn) 3.09 -0.38 0.10", "O 74 (InGaZn) 3.33 -0.18 0.04", "O 158 (InGa2Zn) 3.35 0.21 -0.21", "O 102 (In3) 3.46 -0.54 -0.41", "O 113 (InGa2) 3.47 0.45 0.13", "O 116 (Ga3) 3.52 0.17 0.30", "Zn 56 (5 O) 3.56 -0.15 -0.02", "Zn 60 (4 O) 3.78 0.32 0.00", "Ga 46 (4 O) 3.85 -0.05 0.11"]}, "initial-state_shifts_in_r²SCAN_of_the_cell's_98_O": {"mean_change_from_the_perfect_film_of_the_12_within_4_Å_eV": 0.04, "greatest_eV": {"here": 0.82, "at_the_same_sites_in_the_perfect_film": 0.74}, "number_over_+0.8_eV": {"here": 1, "at_the_same_sites_in_the_perfect_film": 0}}, "mean_seconds_for_one_hole_on_16_vCPUs,_with_the_last_two_starting_from_r²SCAN's_orbitals": {"the start in PBEsol": 307, "r²SCAN": 530, "LAK": 563, "HSE06": 3137}, "run_times": ["r²SCAN ground state, with core levels and field gradients, in VASP, 2 runs (170 to 171 atoms): 694 to 912 s each on 16 vCPUs (AMD EPYC).", "single points with a core hole in r²SCAN, then LAK, then HSE06, in VASP, 3 runs (170 atoms): 3,984 to 5,467 s each on 16 vCPUs (AMD EPYC, Intel Xeon).", "LAK ground state, with core levels and field gradients, in VASP (170 atoms): 1,859 s on 16 vCPUs (AMD EPYC).", "HSE06 ground state, with core levels and field gradients, in VASP (170 atoms): 3,739 s on 16 vCPUs (Intel Xeon)."]}